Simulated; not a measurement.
{"film": "amorphous In–Ga–Zn oxide (In:Ga:Zn = 1:1:4)", "defect": "an oxygen vacancy", "method": "Plane-wave PAW DFT in VASP 6.6.1, with the potentials In_d, Ga_d_GW, Zn, O and H, at 450 eV, in a periodic amorphous cell of about 72 metal atoms, made self-consistent at the one k-point (¼, ¼, ¼). Each run begins with a rough one in PBEsol, which in a charged cell gives a BRMIX warning, as it starts from neutral atoms. Every run is a single point at a structure that r²SCAN relaxed in our DFT code, in a cell that a learned potential had quenched. A defect's structure is a minimum from a search about one site. It needn't be the lowest there, nor its charge the stable one. The cell has one defect for about 100 O, and a uniform background cancels any charge. Its O are matched to the perfect film's by the least movement, which also names any vacant site, and a distance from the defect is from the nearest of that site and its H. r²SCAN and LAK are meta-GGAs, and HSE06 is a screened hybrid. A quadrupole coupling, as NMR sees it, is C_Q = eQV_zz/h, where V_zz is the largest principal value in size of the electric field gradient at the nucleus, with the atoms at rest and no spin. η is that tensor's asymmetry, from 0 to 1, and near 1 the sign of C_Q means little. Q is 2.85783 for ²H, −25.58 for ¹⁷O, 772 for ¹¹⁵In, 107 for ⁷¹Ga and 122 for ⁶⁷Zn, in mb (Pyykkö, Mol. Phys. 116, 1328, 2018), the last good to 8%. The cores are frozen, so their polarisation is left out. The atoms described are any H, any hydroxyl's O, the nearest metal to any H on metal and, where electrons are trapped, the nearby metal or pair of metals whose spheres gain most s electrons in r²SCAN. Beside an H, those must also match the metals that hold the electrons in our DFT code. If that leaves no O or no metal, the most changed one is added, which is that within 4 Å whose 1s level the defect moves most, up or down. In, Ga and Zn count as bonded to O within 2.65, 2.35 and 2.5 Å, and to H within 2.45, 2.2 and 2.25, and H to O within 1.3.", "film's_making": "The film is modelled by 6 cubic, periodic and stoichiometric cells of 156 atoms, with no surface and no hydrogen of their own. A learned potential cooled each from a melt, at 10 K/ps from 1,900 to 700 K, at no pressure. 2 more of this film's cells were dropped for beginning to crystallise. r²SCAN relaxed the cells to zero pressure, though a cube keeps a shear stress of about 1 GPa, and aged them: it put a vacancy (neutral, and +2) or a proton at each O, or a hydride beside each metal atom, relaxed, undid that and relaxed again, and kept any form that was over 0.04 eV lower with no O–O or metal–metal bond. A wider search can still find lower ones. A sputtered or ALD film isn't made so, and its structure may differ.", "known_errors": "Against PySCF's r²SCAN with all electrons in 11 small molecules, the gradients at In, Ga and Zn were on average 10 to 12% too small with the usual potentials, and 2 to 4% with semicore ones, which free the next s and p shells. With either they were about 4% too small at O, and 3% too large at H. In four cells of amorphous InGaZnO₄, semicore potentials raised In's by 10%, Ga's by 9% and Zn's by 4%. No value here is corrected for that. In five defects' cells with the usual potentials, a cutoff of 600 eV or four k-points moved an element's in r²SCAN by under 1% on average. No larger cell was tried, and no second code has repeated a film.", "lab_check": "Against seven measured couplings of Zn, Ga and O in crystalline oxides and hydroxides, r²SCAN's median miss was 20%, which misses our bar of 15%, LAK's 20% and HSE06's 18%. r²SCAN's were 20 to 26% too small at three Ga, 43% at the one Zn, and up to 17% too large at three O. With semicore potentials, which we tried afterwards, its median miss was 18%. We found none at In or H, or in a film.", "series": "Quadrupole couplings: oxygen vacancies in amorphous In–Ga–Zn oxide (In:Ga:Zn = 1:1:4)", "cell": {"name": "cell 2, site 98", "atoms_with_no_defect": "In12 Ga12 Zn48 O84", "side_Å": 12.43, "film's_density_g/cm³": 5.7}, "charge": "+2", "metals_about_the_vacant_site_in_the_perfect_film": "InGaZn2", "atoms_within_4_Å_of_the_defect_or_described_below,_by_their_numbers_in_this_cell,_xyz_in_Å": "the vacant site: 0.00 0.00 0.00; O 130: 0.63 0.09 1.84; Ga 23: 1.81 -0.55 0.57; Zn 53: -1.07 1.03 1.54; Zn 52: -1.65 -1.21 -1.67; In 1: 0.77 0.59 -2.48; O 107: 0.46 2.25 -1.40; O 80: 2.46 -0.03 -1.13; O 91: -1.85 0.67 -1.92; O 74: 1.61 -2.33 0.21; O 97: 0.02 -1.34 -2.68; O 140: -2.00 -2.35 -0.15; O 105: -2.35 2.01 0.46; Zn 24: -0.22 -3.18 0.49; O 89: -2.46 -0.51 2.05; Zn 31: -1.26 2.91 -0.93; O 104: -0.25 -2.69 2.37; O 131: -0.33 2.61 2.53; O 81: 3.28 -0.24 1.66; Ga 16: -3.38 -1.41 0.69; Ga 19: 1.09 -0.53 3.59; Zn 32: -3.50 1.29 -1.01; Ga 22: -1.54 -1.72 3.16; O 83: 2.55 2.99 0.68", "about_this_form": ["The film doesn't go back once this defect is undone, so its changes include a lasting rearrangement."], "nuclei": [{"nucleus": "¹⁷O of atom 104", "is": "the most changed O within 4 Å", "neighbours_(and_how_many_O_each_metal_has)": "Ga at 1.79 Å (4 O), Zn at 1.93 Å (4 O), Zn at 1.94 Å (4 O)", "from_the_defect_Å": 3.59, "in_the_perfect_film": "Ga at 1.87 Å (4 O), Ga at 2.01 Å (5 O), Zn at 2.06 Å (4 O), Zn at 2.08 Å (4 O)", "moved_from_there_Å": 0.45, "in_the_perfect_film_in_r²SCAN": {"C_Q_MHz": -2.32, "η": 0.71}, "C_Q_MHz": {"r²SCAN": 4.96, "LAK": 4.69, "HSE06": 5.09}, "η": {"r²SCAN": 0.58, "LAK": 0.59, "HSE06": 0.6}}, {"nucleus": "¹¹⁵In of atom 1", "is": "the most changed metal within 4 Å", "neighbours": "O at 2.01, 2.08, 2.10 and 2.24 Å; nearest metal Zn at 3.12 Å", "from_the_defect_Å": 2.66, "in_the_perfect_film": "O at 2.02, 2.12, 2.14, 2.17 and 2.26 Å; nearest metal Zn at 3.02 Å", "moved_from_there_Å": 0.51, "in_the_perfect_film_in_r²SCAN": {"C_Q_MHz": -163, "η": 0.34}, "C_Q_MHz": {"r²SCAN": -330, "LAK": -328, "HSE06": -350}, "η": {"r²SCAN": 0.97, "LAK": 0.97, "HSE06": 0.97}}], "other_atoms_within_4_Å": {"columns": "the atom (and its neighbours), its distance from the defect in Å, C_Q in MHz in the perfect film in r²SCAN, the same here in r²SCAN, LAK and HSE06, and η here in r²SCAN", "rows": ["O 130 (Ga2Zn) 1.94 4.89 6.38 6.09 6.55 0.52", "Ga 23 (4 O, was 5 O) 1.98 18.3 18.9 18.8 19.5 0.67", "Zn 53 (4 O) 2.15 -19.3 35.7 36.4 35.8 0.55", "Zn 52 (4 O, was 5 O) 2.64 -15.9 -17.3 -17.5 -18.3 0.63", "O 107 (In2Zn) 2.69 4.51 4.80 4.36 5.10 0.75", "O 80 (InGaZn2, was InZn3) 2.70 2.87 3.42 3.23 3.60 0.62", "O 91 (Zn3, was Zn4) 2.75 -2.36 2.06 1.96 2.12 0.75", "O 74 (GaZn3) 2.84 -2.16 3.56 3.42 3.65 0.36", "O 97 (In2Zn2) 2.99 3.12 3.97 3.67 4.12 0.32", "O 140 (GaZn3) 3.09 -2.78 -2.63 -2.55 -2.74 0.70", "O 105 (Zn4) 3.13 -2.29 -2.40 -2.37 -2.41 0.75", "Zn 24 (4 O) 3.23 22.9 -17.7 -18.0 -18.2 0.79", "O 89 (Ga2Zn2) 3.24 2.87 2.87 2.75 3.01 0.16", "Zn 31 (4 O, was 5 O) 3.31 -27.2 29.9 30.6 30.6 0.67", "O 131 (GaZn3) 3.66 2.11 2.06 2.00 2.15 0.80", "O 81 (Ga2Zn, was Ga2Zn2) 3.69 3.96 4.87 4.60 5.04 0.42", "Ga 16 (4 O) 3.73 11.7 9.3 9.3 9.6 0.44", "Ga 19 (4 O) 3.79 -17.9 21.3 21.2 22.0 0.58", "Zn 32 (4 O) 3.87 -14.6 -15.3 -15.6 -16.1 0.69", "Ga 22 (4 O) 3.91 10.0 14.4 14.6 15.2 0.31", "O 83 (InZn3, was Zn3) 3.99 -3.88 2.00 1.88 2.09 0.91"]}, "run_times": ["r²SCAN ground state, with core levels and field gradients, in VASP, 2 runs (155 to 156 atoms): 548 to 633 s each on 16 vCPUs (AMD EPYC).", "LAK ground state, with core levels and field gradients, in VASP (155 atoms): 588 s on 16 vCPUs (AMD EPYC).", "HSE06 ground state, with core levels and field gradients, in VASP (155 atoms): 2,826 s on 16 vCPUs (Intel Xeon)."]}